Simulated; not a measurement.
{"formula": "SiP", "space_group": "Cmc2_1", "property": "a structure, formation energy and energy above competing phases from up to four learned potentials", "method": {"name": "a look by learned potentials, starting from the crystal as relaxed in r²SCAN+rVV10", "program": "UPET 0.3.1; MACE 0.3.16; ASE 3.30", "run_in": "the learned potential PET-MAD", "as_run": ["Learned potentials relaxed the crystal again, with its symmetry kept, so the structure and all values here come from their relaxations and not from DFT's. They give no moments and no gap. This is PET-MAD's structure."], "in_general": "Up to four learned potentials, and not DFT, relax the crystal, its elements and its likeliest competing phases: PET-MAD 1.6 and PET-OMATPES, which learned r²SCAN, and PET-OMat and MACE-MPA-0, which learned PBE. The first that suits it gives the values. None has dispersion or tells magnetic orders apart. For nine in ten dense, nonmagnetic crystals, volume was within 1% of r²SCAN's, and energy above competing phases within 25 meV per atom. ASE relaxes each structure, and our own scripts compare their energies. A gas is taken as a solid, with a fixed correction to r²SCAN's gas in the potentials that learned that functional.", "caveats": ["This crystal's bonds form no network in three dimensions. If its parts are held together only weakly, the volume can be far off, since the energy then changes little with the gaps between them and no potential has dispersion."]}, "notes": ["potential | learned from | space group | volume (Å³ per atom) | formation energy (eV per atom) | height above the lowest mixture (meV per atom) | height above the formula's lowest other listed structure (meV per atom)", "This crystal's bonds form no network in three dimensions. If its parts are held together only weakly, the volume can be far off, since the energy then changes little with the gaps between them and no potential has dispersion.", "Fixed settings of the potentials' relaxations of a crystal and its competing phases, unless a run says otherwise: BFGS moves the atoms and the cell together, in steps of up to 0.15 Å, until the forces are under 0.003 eV/Å or ten energies in a row lie within 0.04 meV per atom. It stops after 300 steps, or fewer in a cell of over 20 atoms, and has then settled only if its energy moved by under 2 meV per atom in the last fifth of those steps."], "values": {"volume_in_a_learned_potential_at_its_own_relaxed_structure_in_Å³_per_atom": 21.48, "formation_energy_in_a_learned_potential_at_its_own_relaxed_structures_in_eV_per_atom": -0.172, "energy_above_competing_phases_in_a_learned_potential_at_its_own_relaxed_structures_in_meV_per_atom": -58}, "structure": {"cell": {"a": 3.518, "b": 20.508, "c": 13.827}, "sites": [["Si", "4a", 0, 0.0599, 0], ["Si", "4a", 0, 0.1707, 0.0416], ["Si", "4a", 0, 0.2021, 0.6129], ["Si", "4a", 0, 0.205, 0.4438], ["Si", "4a", 0, 0.4326, 0.9288], ["Si", "4a", 0, 0.4356, 0.0981], ["P", "4a", 0, 0.0004, 0.6401], ["P", "4a", 0, 0.1138, 0.3521], ["P", "4a", 0, 0.2311, 0.9018], ["P", "4a", 0, 0.3106, 0.6423], ["P", "4a", 0, 0.3444, 0.1897], ["P", "4a", 0, 0.4589, 0.3993]], "relaxed_in": "r²SCAN+rVV10", "starting_structure": "a measured one from the Crystallography Open Database"}, "notes_on_the_results": {"notes": ["Learned potentials relaxed the crystal again, with its symmetry kept, so the structure and all values here come from their relaxations and not from DFT's. They give no moments and no gap. This is PET-MAD's structure.", "Relaxed SiP: space group Cmc2_1, 24 atoms in the primitive cell, 21.48 Å³ per atom, 2.28 g/cm³", "{\"group\": \"Cmc2_1\", \"cell\": {\"a\": 3.52, \"b\": 20.562, \"c\": 14.244}, \"sites\": [[\"Si\", \"4a\", 0, 0.0589, 0], [\"Si\", \"4a\", 0, 0.1694, 0.041], [\"Si\", \"4a\", 0, 0.2033, 0.6099], [\"Si\", \"4a\", 0, 0.2067, 0.4455], [\"Si\", \"4a\", 0, 0.4314, 0.9306], [\"Si\", \"4a\", 0, 0.4351, 0.0954], [\"P\", \"4a\", 0, 0.0011, 0.6363], [\"P\", \"4a\", 0, 0.1156, 0.3564], [\"P\", \"4a\", 0, 0.2294, 0.9052], [\"P\", \"4a\", 0, 0.3115, 0.6384], [\"P\", \"4a\", 0, 0.3437, 0.1838], [\"P\", \"4a\", 0, 0.4603, 0.4024]]}", "Neighbours: Si1, Si2, Si3, Si4, Si5 and Si6 have 3 P at 2.26 to 2.30 Å and 1 Si at 2.34 to 2.35 Å [SiP₃, with angles of 101, 102, 110 and 115°]. P1, P2, P3, P4, P5 and P6 have 3 Si at 2.26 to 2.30 Å.", "The strongest bonds, judged by their lengths, form layers, and the shortest contact between those is P–P at 3.87 Å.", "PET-MAD | r²SCAN | Cmc2_1 | 21.48 | −0.172 | −58 | 2", "PET-OMATPES | r²SCAN | Cmc2_1 | 21.92 | −0.173 | −65 | −1", "MACE-MPA-0 | PBE | Cmc2_1 | 21.62 | −0.173 | −70 | −3", "Each potential's energies are on its own scale. It relaxed the elements too, and the listed phases that were likeliest to compete: 3 compounds of other formulas and one other structure of this formula. In PET-MAD the energy above these competing phases is −58 meV per atom, which is the height above the mixture. The crystal lies within 5 meV per atom of the lowest other listed structure in that potential, which counts as a tie.", "PET-OMat gave no structure, since the crystal's parts lie further apart than it can feel. Given the above, the following numbers count as no result, and can be far off. PET-OMat, which ended with a gap too wide for it to feel across, gave a volume of 23.97 Å³ per atom, a formation energy of −0.177 eV per atom, a height of −63 meV per atom above the lowest mixture and a height of 0 meV per atom above the formula's lowest other listed structure.", "In PET-MAD and PET-OMat, the lowest mixture is 75% SiP₂ (from the Materials Project, space group Pbam) and 25% elemental Si (space group Fd-3m), by atoms. In PET-OMATPES and MACE-MPA-0, it is 88% Si₃P₄ (from Alexandria, space group P-43m) and 12% elemental Si (space group Fd-3m), by atoms. In each potential, the formula's lowest other listed structure is SiP (structure by analogy, space group C2/m).", "Relaxing the crystal took 23 steps in PET-MAD, 22 steps in PET-OMATPES (from PET-MAD's result) and 24 steps in MACE-MPA-0."]}, "run_times": {"this_calculation": ["The learned potentials MACE-MPA-0, PET-MAD, PET-OMat and PET-OMATPES, relaxation in each, 9 runs: from 22 s (4 atoms) to 47 s (24 atoms) on 4 vCPUs, summing to 4.9 min."]}}